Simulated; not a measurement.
{"formula": "BaGa2Sb2O7", "space_group": "R32", "property": "Seebeck coefficient against doping and temperature", "of": {"carriers": "electrons"}, "method": {"name": "Boltzmann equation at a constant relaxation time, on r²SCAN's bands with spin–orbit coupling", "program": "The DFT code and BoltzTraP2 26.3.1", "known_error": "In our only tests with gaps over 1 eV in r²SCAN, on three oxides and TiCoSb, whose gaps reach 2.2 eV, it fell short of all 14 measured coefficients, typically by a third. Our checks add no k-points between the lines that a note describes, so a value can occasionally be off by several times what they show, above all where many bands cross near an edge, as in a supercell."}, "notes": ["Each mass is that of one parabolic band with as many electrons and the same conductivity or Seebeck coefficient.", "While one sign of carrier conducts, the coefficient depends on how the relaxation time changes with energy, and not on its length. The second set of values has scattering in proportion to the density of states, which in doped crystals missed measurements by more, nearly always falling short, and sometimes had the wrong sign.", "The highest power factor is sought among the dopings of 10¹⁷ to 10²¹ per cm³ that give the coefficient the carriers' own sign, and leave the Fermi level within 0.5 eV of the gap.", "Doping only moves the Fermi level in the static crystal's bands, which is crude at 10²¹ per cm³. Phonon drag and polarons are left out, and whether the crystal can be so doped or so heated isn't calculated.", "The remaining notes are on the crystal's structure and ground state.", "The gap in r²SCAN is typically 20 to 30% too narrow, by our tests."], "caution": "Some of these results are doubtful; see the notes after them.", "values": {"net_doping_per_cm3": [1e+18, 1e+19, 1e+20, 1e+21], "seebeck_coefficient_microvolt_per_K": {"300 K": [-612, -413, -216, -47], "600 K": [-672, -473, -275, -85], "900 K": [-703, -505, -306, -109]}, "seebeck_coefficient_with_scattering_by_density_of_states_microvolt_per_K": {"300 K": [-604, -406, -210, -41], "600 K": [-663, -465, -266, -73], "900 K": [-692, -493, -294, -93]}, "seebeck_coefficient_by_axis_microvolt_per_K": {"a": {"300 K": [-612, -413, -216, -47], "600 K": [-671, -473, -275, -85], "900 K": [-703, -505, -306, -108]}, "c": {"300 K": [-614, -415, -219, -53], "600 K": [-682, -484, -286, -108], "900 K": [-738, -540, -344, -170]}}, "conductivity_over_relaxation_time_1e18_per_ohm_m_s": {"300 K": [0.029, 0.29, 2.9, 26], "600 K": [0.028, 0.28, 2.7, 25], "900 K": [0.026, 0.26, 2.6, 23]}, "conductivity_over_relaxation_time_by_axis_1e18_per_ohm_m_s": {"a": {"300 K": [0.043, 0.43, 4.3, 39], "600 K": [0.041, 0.41, 4.1, 38], "900 K": [0.039, 0.39, 3.8, 35]}, "c": {"300 K": [0.0007, 0.007, 0.07, 0.7], "600 K": [0.0007, 0.007, 0.07, 0.71], "900 K": [0.00073, 0.0073, 0.073, 0.78]}}, "fermi_level_above_the_conduction_band_bottom_eV": {"300 K": [-0.13, -0.07, 0.0, 0.15], "600 K": [-0.3, -0.18, -0.05, 0.14], "900 K": [-0.48, -0.3, -0.12, 0.13]}, "conductivity_mass_in_electron_masses": {"300 K": [0.98, 0.98, 0.98, 1.1], "600 K": [1.0, 1.0, 1.0, 1.1], "900 K": [1.1, 1.1, 1.1, 1.2]}, "seebeck_mass_in_electron_masses": {"300 K": [2.5, 2.5, 2.4, 1.6], "600 K": [2.0, 2.0, 1.9, 1.5], "900 K": [1.7, 1.7, 1.7, 1.3]}, "highest_power_factor_over_relaxation_time_1e10_W_per_m_K2_s": {"300 K": 14, "600 K": 27, "900 K": 35}, "doping_at_that_power_factor_per_cm3": {"300 K": 2e+20, "600 K": 3e+20, "900 K": 4e+20}, "seebeck_coefficient_at_that_power_factor_microvolt_per_K": {"300 K": -168, "600 K": -173, "900 K": -181}, "gap_of_these_bands_eV": 3.66}, "structure": {"cell": {"a": 5.519, "c": 24.686}, "sites": [["Ba", "3a", 0, 0, 0], ["Ga", "6c", 0, 0, 0.4275], ["Sb", "6c", 0, 0, 0.2226], ["O", "3b", 0, 0, 0.5], ["O", "18f", 0.0091, 0.6052, 0.9324]], "relaxed_in": "r²SCAN", "starting_structure": "a calculated one, made by putting other elements into a structure from the Materials Project or the Crystallography Open Database and relaxing it with the learned potential PET-OMat"}, "ground_state": {"method": "r²SCAN", "program": "dft", "energy_above_hull_meV_per_atom": 9, "magnetic_order": "none"}, "notes_on_the_results": {"notes": ["The bands have a gap of 3.66 eV, against a gap of 3.67 eV without spin–orbit coupling.", "Within 0.3 eV of their bottom, the conduction bands have minima at a point near k = (0.33, 0.35, 0.24) (2 valleys). Here k is in the reciprocal axes of the conventional cell. Valleys with a barrier of under 15 meV between them count as one. Where two bands cross, the interpolation can make the crossing look like a valley.", "The sums count the calculated bands' states within 1.2 eV of the band edges, with BoltzTraP2's limit on the Fermi function's argument (fd._FD_XMAX) set to 60. For the second set, our script finds the mean squared velocity at each energy in bins of 0.005 meV, on up to eight randomly shifted k-meshes.", "BoltzTraP2 interpolated the bands from 303 k-points that symmetry leaves distinct, and misses further points near the edges by about 1 meV. The crystal's lattice planes lie up to 8.2 Å apart, so each k-point near a band edge was put on a line of 16 across the zone, at right angles to those planes. As a check, the sums were repeated with lines of half as many, and with a Fourier series that is smoother from one line to the next, each time with other random shifts. That changes the given tables of Seebeck coefficients and conductivities by 1% or less, with a coefficient's size taken as at least 86 μV/K and at most 500.", "The values without an axis are for grains of all orientations side by side. It can conduct under 5% as well along c as it does at best, so the coefficient there is of little use."]}, "run_times": {"this_property": ["r²SCAN+SOC single point with band energies, 3 runs (12 atoms, 49 k-points): from 11 s (bands at 14 k-points) to 37 s (bands at 104 k-points) on 16 vCPUs (AMD EPYC), summing to 64 s.", "r²SCAN+SOC single point with band energies (12 atoms, 49 k-points, bands at 203 k-points): 87 s on 16 vCPUs (Intel Xeon).", "BoltzTraP2, band interpolation and Boltzmann transport, 3 runs (12 atoms, 16 bands): from 20 s to 26 s (both of those: 303 irreducible k-points) on 4 vCPUs (AMD EPYC), summing to 66 s.", "BoltzTraP2, band interpolation and search for valleys (12 atoms, 16 bands, 106 irreducible k-points): 3 s on 4 vCPUs (Intel Xeon).", "Together these used 45 vCPU-minutes."]}}